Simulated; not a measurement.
{"formula": "BaRhAl4", "space_group": "Pmma", "property": "Bader charges", "method": {"name": "r²SCAN, with Bader's analysis of the density", "program": "our DFT code", "known_error": "In our tests on over 100 crystals, our DFT code's and VASP's mean charges of an element differed by 0.01 e in the median, and by about 0.3 e at most, in perchlorates, where our DFT code's match a calculation with all the electrons."}, "notes": ["Sites are numbered by element in the order of the structure's list, and are given only where an element's atoms differ by 0.05 e or more.", "A Bader charge is not an oxidation state: in a salt it's usually smaller, and in an alloy it also counts how the atoms share the space.", "Our own script averages the atoms' charges, and gives any maximum of the density on a bond between two like atoms of a non-metal or metalloid to those atoms.", "Electrons between the atoms, as in an electride, count as an atom's unless the density has a maximum there."], "structure": {"cell": {"a": 7.948, "b": 4.148, "c": 7.856}, "sites": [["Ba", "2e", 0.25, 0, 0.4061], ["Rh", "2e", 0.25, 0, 0.8374], ["Al", "2a", 0, 0, 0], ["Al", "2f", 0.25, 0.5, 0.0577], ["Al", "4j", 0.0707, 0.5, 0.757]], "relaxed_in": "r²SCAN", "starting_structure": "a calculated one from the Alexandria database"}, "values": {"mean_charges_e": {"Ba": 1.14, "Rh": -4.43, "Al": 0.82}, "charges_of_unlike_sites_e": {"Al1": 1.56, "Al2": 0.49, "Al3": 0.62}, "mean_basin_volumes_Å3": {"Ba": 28.3, "Rh": 37.5, "Al": 15.9}}, "ground_state": {"method": "r²SCAN", "program": "our DFT code", "energy_above_hull_meV_per_atom": 14, "magnetic_order": "none"}, "run_times": {"this_property": ["Our DFT code, r²SCAN single point with Bader charges (12 atoms, 350 k-points): 15 s on 16 vCPUs (AMD EPYC)."]}}